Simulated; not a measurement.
{"formula": "In2CrCl2F2", "space_group": "P-1", "property": "magnetic ordering temperature, exchange couplings and magnons", "method": {"name": "r²SCAN+U+rVV10 (U = 1 eV on Cr) fit to collinear orders' energies, with a classical Monte Carlo", "program": "The DFT code and UppASD 6.0.2", "known_error": "On oxides and fluorides with a U it was mostly too low, and came within a quarter of the measured ordering temperature for 7 of 9 in our first test but only 1 of 11 in a second, where it gave 0.1 to 2 times the measured one, and it was far too high for a ferromagnetic iodide."}, "notes": ["The couplings are from the energies of collinear orders, with the relaxed crystal held. 18 runs were made, in cells of up to 28 atoms. The k-meshes have 18 to 40 points.", "The Curie–Weiss temperature is much rougher than an ordering temperature, and can have the wrong sign where couplings compete.", "A coupling's neighbours are the number of such pairs that an atom of its first site has, on average.", "With the same couplings, quantum spins S would have mean-field and Curie–Weiss temperatures (S + 1)/S times as large as these classical ones.", "With a U the couplings and magnons may still be too strong. Classical spins order too low, which can hide that in the temperature.", "The remaining notes are on the crystal's structure and ground state.", "In our tests on five chlorides and bromides, the gap in r²SCAN with a U was up to 1.5 eV too narrow. We have tested no fluoride, whose gap may be several eV too narrow.", "r²SCAN+U+rVV10 can choose the wrong magnetic order, or give one to a crystal that really has none."], "caution": "Some of these results are doubtful; see the notes after them.", "values": {"neel_temperature_K": null, "mean_field_temperature_K": 18, "curie_weiss_temperature_K": -16, "model_keeps_the_order": true, "magnon_bandwidth_meV": 2.4, "fastest_magnon_speed_km_per_s": 1.2, "mean_spins_with_what_they_induce_μB": {"Cr": 4.0}, "chief_couplings": [{"pair": "Cr–Cr", "distance_Å": 3.7, "neighbours": 2, "spins": "opposed", "J_meV": -2.24}, {"pair": "Cr–Cr", "distance_Å": 7.06, "neighbours": 2, "spins": "opposed", "J_meV": 0.09}, {"pair": "Cr–Cr", "distance_Å": 7.2, "neighbours": 2, "spins": "parallel", "J_meV": 0.12}]}, "structure": {"cell": {"a": 3.7, "b": 6.309, "c": 7.064, "alpha": 99.69, "beta": 102.98, "gamma": 106.65}, "sites": [["In", "2i", 0.4392, 0.6165, 0.2818], ["Cr", "1a", 0, 0, 0], ["Cl", "2i", 0.2754, 0.8804, 0.7324], ["F", "2i", 0.1307, 0.3087, 0.952]], "relaxed_in": "r²SCAN+U+rVV10 (U = 1 eV on Cr)", "starting_structure": "a calculated one from the Alexandria database"}, "ground_state": {"method": "r²SCAN+U+rVV10", "program": "dft", "energy_above_hull_meV_per_atom": 48, "magnetic_order": "antiferromagnetic"}, "notes_on_the_results": {"notes": ["They are fitted to E = −Σ J e·e over pairs of unit vectors, so a positive J favours parallel spins. There are 6 couplings, out to 7.4 Å, which take in those of longer bonds. Of the couplings, 3 are too small to tell from none, and taken as none. The fit misses the energies by 0.10 meV per spin, where those energies span 4.8 meV per spin. So large a misfit could hide weak couplings that matter, so the results are rough.", "All of one atom's couplings add up to: Cr +4.54 meV. In such a sum each counts as positive where it favours this order. In the model, parallel spins lie 4.3 meV per spin above this order, with the structure held.", "In the model this order is stable against every small turn, so no spiral, canting or other order lies lower.", "In a classical Monte Carlo (UppASD) it orders at 2.0 K, against 18 K in mean field. In two directions or three the order has next to no stiffness against a slow twist, since its couplings are weak there, or cancel. The Monte Carlo's figure then rests on what little holds the order together, and on the shape of the sample that was simulated, so it isn't given as a value. Whether and where the real crystal orders would also depend on quantum fluctuations and on the anisotropy, which is left out.", "The magnons are from linear spin-wave theory without anisotropy. The long waves' speed in the slowest direction couldn't be settled."]}, "run_times": {"this_property": ["r²SCAN+U+rVV10 single point, 18 runs (spin-polarised): from 7 s (14 atoms, 30 k-points) to 22 s (28 atoms, 18 k-points) on 16 vCPUs (Intel Xeon), summing to 3.5 min.", "UppASD, classical Heisenberg Monte Carlo temperature scan with the model's ground state and spin waves (2 spins and 6 couplings per cell, supercells of some thousands of spins): 18 s on 16 vCPUs (Intel Xeon).", "Together these used 61 vCPU-minutes."]}}